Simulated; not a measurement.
{"formula": "AcOBr", "space_group": "P4/nmm", "property": "Seebeck coefficient against doping and temperature", "of": {"carriers": "holes"}, "method": {"name": "Boltzmann equation at a constant relaxation time, on r²SCAN's bands with spin–orbit coupling", "program": "The DFT code and BoltzTraP2 26.3.1", "known_error": "In our only tests with gaps over 1 eV in r²SCAN, on three oxides and TiCoSb, whose gaps reach 2.2 eV, it fell short of all 14 measured coefficients, typically by a third."}, "notes": ["BoltzTraP2 interpolated the bands from 96 k-points that symmetry leaves distinct, and misses further points near the edges by about 1 meV.", "Each mass is that of one parabolic band with as many holes and the same conductivity or Seebeck coefficient.", "The values without an axis are for grains of all orientations side by side.", "While one sign of carrier conducts, the coefficient depends on how the relaxation time changes with energy, and not on its length. The second set of values has scattering in proportion to the density of states, which in doped crystals missed measurements by more, nearly always falling short, and sometimes had the wrong sign.", "Doping only moves the Fermi level in the static crystal's bands, which is crude at 10²¹ per cm³. Phonon drag and polarons are left out, and whether the crystal can be so doped or so heated isn't calculated.", "The remaining notes are on the crystal's structure and ground state.", "The gap in r²SCAN is typically 20 to 30% too narrow, by our tests.", "With spin–orbit coupling a gap in r²SCAN is usually too narrow, so it needn't be nearer the real one than the gap without."], "structure": {"origin_choice": 2, "cell": {"a": 4.307, "c": 7.602}, "sites": [["Ac", "2c", 0.25, 0.25, 0.1642], ["O", "2a", 0.75, 0.25, 0], ["Br", "2c", 0.25, 0.25, 0.6363]], "relaxed_in": "r²SCAN", "starting_structure": "a measured one from the Crystallography Open Database"}, "values": {"net_doping_per_cm3": [1e+18, 1e+19, 1e+20, 1e+21], "seebeck_coefficient_microvolt_per_K": {"300 K": [501, 309, 158, 94], "600 K": [675, 478, 294, 153], "900 K": [765, 567, 373, 199]}, "seebeck_coefficient_with_scattering_by_density_of_states_microvolt_per_K": {"300 K": [405, 213, 54, 14], "600 K": [538, 341, 156, 48], "900 K": [628, 430, 238, 88]}, "seebeck_coefficient_by_axis_microvolt_per_K": {"a": {"300 K": [495, 303, 152, 101], "600 K": [675, 479, 296, 160], "900 K": [767, 569, 375, 201]}, "c": {"300 K": [524, 332, 175, 76], "600 K": [674, 477, 288, 130], "900 K": [757, 559, 365, 191]}}, "conductivity_over_relaxation_time_1e18_per_ohm_m_s": {"300 K": [0.023, 0.22, 1.8, 12], "600 K": [0.014, 0.14, 1.3, 11], "900 K": [0.011, 0.11, 1.1, 9.3]}, "conductivity_over_relaxation_time_by_axis_1e18_per_ohm_m_s": {"a": {"300 K": [0.027, 0.26, 2.0, 13], "600 K": [0.016, 0.16, 1.5, 12], "900 K": [0.013, 0.12, 1.2, 11]}, "c": {"300 K": [0.015, 0.14, 1.3, 9.4], "600 K": [0.01, 0.1, 0.98, 7.5], "900 K": [0.0076, 0.076, 0.74, 6.3]}}, "fermi_level_below_the_valence_band_top_eV": {"300 K": [-0.08, -0.02, 0.05, 0.17], "600 K": [-0.25, -0.14, -0.01, 0.14], "900 K": [-0.46, -0.29, -0.1, 0.1]}, "conductivity_mass_in_electron_masses": {"300 K": [1.2, 1.3, 1.6, 2.4], "600 K": [2.0, 2.0, 2.1, 2.7], "900 K": [2.6, 2.6, 2.7, 3.0]}, "seebeck_mass_in_electron_masses": {"300 K": [1.1, 1.1, 1.4, 3.3], "600 K": [2.0, 2.1, 2.3, 3.1], "900 K": [2.7, 2.7, 2.8, 3.2]}, "highest_power_factor_over_relaxation_time_1e10_W_per_m_K2_s": {"300 K": 10, "600 K": 25, "900 K": 37}, "doping_at_that_power_factor_per_cm3": {"300 K": 1e+21, "600 K": 1e+21, "900 K": 1e+21}, "seebeck_coefficient_at_that_power_factor_microvolt_per_K": {"300 K": 94, "600 K": 153, "900 K": 199}, "with_a_coefficient_of_at_least_100_microvolt_per_K": {"highest_power_factor_over_relaxation_time_1e10_W_per_m_K2_s": {"300 K": 9.7}, "doping_at_that_power_factor_per_cm3": {"300 K": 8e+20}, "seebeck_coefficient_at_that_power_factor_microvolt_per_K": {"300 K": 100}}, "gap_of_these_bands_eV": 4.56}, "ground_state": {"method": "r²SCAN", "program": "dft", "energy_above_hull_meV_per_atom": 0, "magnetic_order": "none"}, "notes_on_the_results": {"notes": ["The bands have a gap of 4.56 eV, against a gap of 4.73 eV without spin–orbit coupling. r²SCAN puts empty f bands too low and filled ones too high, so these results would be unreliable if the narrow f bands of Ac lay near a band edge, which this calculation doesn't tell.", "Within 0.3 eV of their top, the valence bands have maxima at Γ (one valley) and at Γ (one valley, 0.16 eV lower).", "The highest power factor is sought among the dopings of 10¹⁷ to 10²¹ per cm³ that give the coefficient the carriers' own sign, and leave the Fermi level within 0.5 eV of the gap. At 300, 600 and 900 K it is still rising at one of those limits. At 300 K its coefficient is under 100 μV/K in size, so the carriers' own conduction of heat would leave a poor thermoelectric."]}, "run_times": {"this_property": ["r²SCAN+SOC single point with band energies, 2 runs (6 atoms, 64 k-points): 21 s (bands at 40 k-points) and 35 s (bands at 61 k-points) on 16 vCPUs (Intel Xeon).", "r²SCAN+SOC single point with band energies (6 atoms, 64 k-points, bands at 19 k-points): 58 s on 4 vCPUs (Intel Xeon).", "BoltzTraP2, band interpolation and Boltzmann transport (6 atoms, 9 bands, 96 irreducible k-points): 5 s on 4 vCPUs (AMD EPYC).", "BoltzTraP2, band interpolation and search for valleys (6 atoms, 9 bands, 96 irreducible k-points): 3 s on 4 vCPUs (AMD EPYC).", "Together these used 19 vCPU-minutes."]}}